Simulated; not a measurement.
{"formula": "C12H11N3OS", "space_group": "P-1", "property": "band gap under pressure", "method": {"name": "r²SCAN+rVV10, from cells of slightly less and more volume with the shape and atoms relaxed, at 0 K", "program": "dft", "known_error": "In our tests of r²SCAN on nine mostly stiff crystals without moments, the gap's dE/d ln V was on average 1.0 eV from the measured one and its dE/dP 7 meV per GPa, though a soft crystal's error per GPa can be many times that."}, "notes": ["Its molecules, chains or layers are only weakly bound to one another, so the modulus, and any slope per GPa, is rough.", "The remaining notes are on the crystal's structure and ground state.", "In a crystal of molecules, the gap in r²SCAN+rVV10 was typically 35 to 45% narrower than by G₀W₀ in our tests."], "structure": {"cell": {"a": 3.733, "b": 10.534, "c": 14.204, "alpha": 75.49, "beta": 83.19, "gamma": 79.43}, "sites": [["C", "2i", 0.0028, 0.1752, 0.222], ["C", "2i", 0.0114, 0.3329, 0.7449], ["C", "2i", 0.0592, 0.7303, 0.6397], ["C", "2i", 0.1202, 0.7168, 0.7368], ["C", "2i", 0.1227, 0.1486, 0.4108], ["C", "2i", 0.1654, 0.707, 0.1585], ["C", "2i", 0.184, 0.2297, 0.6908], ["C", "2i", 0.2127, 0.6281, 0.5834], ["C", "2i", 0.2191, 0.8323, 0.1061], ["C", "2i", 0.2425, 0.0481, 0.3619], ["C", "2i", 0.3954, 0.8329, 0.0124], ["C", "2i", 0.4764, 0.7085, -0.0055], ["H", "2i", 0.0491, 0.8184, 0.8529], ["H", "2i", 0.0852, 0.2546, 0.6179], ["H", "2i", 0.1267, 0.1315, 0.7284], ["H", "2i", 0.1388, 0.9198, 0.1354], ["H", "2i", 0.1699, 0.1342, 0.4868], ["H", "2i", 0.2657, 0.6255, 0.7786], ["H", "2i", 0.325, 0.4333, 0.5823], ["H", "2i", 0.3869, 0.953, 0.3995], ["H", "2i", 0.3873, 0.3201, 0.0701], ["H", "2i", 0.4801, 0.2255, 0.6816], ["H", "2i", 0.4603, 0.921, 0.9597], ["O", "2i", 0.3635, 0.6631, 0.5006], ["N", "2i", 0.0115, 0.4592, 0.7117], ["N", "2i", 0.185, 0.0597, 0.2689], ["N", "2i", 0.1894, 0.4988, 0.6227], ["S", "2i", 0.3358, 0.5906, 0.0909]], "relaxed_in": "r²SCAN+rVV10", "starting_structure": "a measured one from the Crystallography Open Database"}, "values": {"gap_slope_with_pressure_meV_per_GPa": -73.3, "gap_slope_with_log_volume_eV": 1.0, "least_direct_gap_slope_with_log_volume_eV": 1.01, "hydrostatic_bulk_modulus_GPa": 13.7}, "ground_state": {"method": "r²SCAN+rVV10", "program": "dft", "energy_above_hull_meV_per_atom": 255, "band_gap_eV": 2.43, "magnetic_order": "none"}, "notes_on_the_results": {"notes": ["With 2% less and more volume (steps of 0.02 in ln V), and the shape and atoms relaxed, the pressure changes by +0.30 and −0.25 GPa, which is a bulk modulus of 13.7 GPa. Each 1% of volume changes a by 0.52%, b by 0.25% and c by 0.28%, and the angles too.", "The r²SCAN+rVV10 gap changes by −21 meV when squeezed and by +19 meV when stretched, so dE/d ln V is 1.00 eV and dE/dP is −73.3 meV per GPa.", "The gap stays direct, so the least direct gap has nearly the same slope.", "The remaining notes are on the crystal's structure and ground state.", "Its volume ends 7% smaller than in the measured structure from which it began. The calculation leaves out thermal and zero-point expansion."]}, "run_times": {"this_property": ["r²SCAN+rVV10 relaxation in a fixed cell, 11 runs (56 atoms, 84 k-points): from 35 s (1 step) to 3.4 min (11 steps) on 16 vCPUs (Intel Xeon), summing to 23 min.", "r²SCAN+rVV10 single point with band energies, 3 runs (56 atoms, bands at 65 k-points): from 16 s to 25 s (both of those: 20 k-points) on 16 vCPUs (Intel Xeon), summing to 66 s.", "Together these used 6.3 vCPU-hours."]}}